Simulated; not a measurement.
{"formula": "SbOF3", "space_group": "Cmcm", "property": "Mössbauer parameters", "of": {"nucleus": "121Sb"}, "method": {"name": "r²SCAN+rVV10", "program": "dft", "known_error": "In our tests its isomer shifts missed 16 measured ones by 0.5 mm/s on average, and its quadrupole couplings missed 83 measured ones of various elements, three of them Sb's, by 10% in the median."}, "notes": ["The parameters are for atoms at rest. Velocities are for the γ ray of 37.13 keV. The coupling is eQVzz, for the ground level's tabulated quadrupole moment Q of −543 mb (Stone, IAEA, INDC(NDS)-0833, 2021).", "The isomer shift is against InSb, from the density at the nucleus by a straight line that is fitted to the measured shifts of 16 sites. In our tests that line put InSb itself at +0.47 mm/s, and not at zero. How well it ranks similar crystals hasn't been tested.", "Spin–orbit coupling is left out, which can move the gradients at and beside Sb. In our tests it moved some heavy elements' by next to nothing, and Bi's in Bi₂Se₃ by over half.", "The remaining notes are on the crystal's structure and ground state.", "The gap of a halide in r²SCAN+rVV10 is typically 25 to 35% too narrow, by our tests."], "caution": "The crystal's structure or ground state is in some doubt; see the notes after the results.", "values": {"sites": {"Sb": {"isomer_shift_mm_per_s": 9.9, "quadrupole_coupling_mm_per_s": 4.73, "Vzz_1e21_V_per_m2": -10.8, "asymmetry": 0.74, "Vzz_axis": "along a (towards a neighbouring F)"}}}, "structure": {"cell": {"a": 8.289, "b": 5.493, "c": 5.591}, "sites": [["Sb", "4c", 0, 0.2248, 0.25], ["O", "4a", 0, 0, 0], ["F", "4b", 0, 0.5, 0], ["F", "8g", 0.2208, 0.2857, 0.25]], "relaxed_in": "r²SCAN+rVV10", "starting_structure": "a calculated one from the Alexandria database"}, "ground_state": {"method": "r²SCAN+rVV10", "program": "dft", "energy_above_hull_meV_per_atom": 23, "magnetic_order": "none"}, "notes_on_the_results": {"notes": ["By Löwdin's projections, Sb's valence shell holds 0.88 s and 1.54 p electrons, of which the p orbital along the axis of Vzz holds 0.49 electrons, and the two across it 0.52 each on average. These counts move charge from anions to cations, so they compare only between sites with like neighbours, and to about 0.03 electron. In our tests an imbalance of under 0.2 electron followed the gradient poorly. In a few test crystals an s electron was worth about −19 mm/s of shift, and a p electron +1.", "The remaining notes are on the crystal's structure and ground state.", "Another structure of this formula, one built by analogy with a form of IOF₃, in space group P2_12_12_1, whose strongest bonds, judged by their lengths, form a three-dimensional network, lies 17 meV per atom below the crystal."]}, "run_times": {"this_property": ["r²SCAN+rVV10 single point with electric field gradients (10 atoms, 300 k-points): 10 s on 4 vCPUs (AMD EPYC).", "r²SCAN+rVV10 single point (10 atoms, 300 k-points): 13 s on 4 vCPUs (AMD EPYC).", "Together these used 92 vCPU-seconds."]}}